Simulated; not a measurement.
{"formula": "Cs3K3CaI8", "space_group": "R-3m", "property": "relaxed structure and formation energy", "method": {"name": "r²SCAN+rVV10", "program": "our DFT code"}, "notes": ["A learned potential took the relaxation's first steps, and DFT finished it. No distortion of lower symmetry was looked for, except any that an order of spins or orbitals brings, so the crystal may be unstable against one.", "The values with spin–orbit coupling rest on a further run, with no atom moved. All the others leave it out. In our tests on six compounds, our DFT code and VASP differed by 0.01 eV per atom on average in the coupling's effect on the formation energy.", "The hull is built from a list of measured and predicted phases of these elements, in the same method. Most of those were relaxed by a learned potential and then loosely by DFT, which in a few left the potential's cell as it was.", "A label such as I1 counts that element's sites, in the structure's order.", "The formation energy is relative to bcc Cs, bcc K, fcc Ca and solid I₂.", "Our list of phases has no other structure of this formula, so none was compared.", "The gap of a halide in r²SCAN+rVV10 is typically 25 to 35% too narrow, by our tests.", "With spin–orbit coupling a gap in r²SCAN+rVV10 is usually too narrow, so it needn't be nearer the real one than the gap without."], "structure": {"cell": {"a": 10.008, "c": 26.441}, "sites": [["Cs", "9d", 0.5, 0, 0.5], ["K", "9e", 0.5, 0, 0], ["Ca", "3a", 0, 0, 0], ["I", "6c", 0, 0, 0.2591], ["I", "18h", 0.1509, 0.8491, 0.0677]], "relaxed_in": "r²SCAN+rVV10", "before_relaxation": {"source": "a calculated one from the Alexandria database", "space_group": "R-3m", "cell": {"a": 10.303, "c": 26.689}, "sites": [["Cs", "9d", 0.5, 0, 0.5], ["K", "9e", 0.5, 0, 0], ["Ca", "3a", 0, 0, 0], ["I", "6c", 0, 0, 0.2585], ["I", "18h", 0.1483, 0.8517, 0.0674]]}}, "values": {"formation_energy_eV_per_atom": -1.739, "energy_above_hull_meV_per_atom": 38, "cohesive_energy_eV_per_atom": 3.0, "band_gap_eV": 4.46, "gap_is_direct": true, "least_direct_gap_eV": 4.46, "density_g_per_cm3": 3.41, "volume_Å3_per_atom": 50.97, "magnetic_order": "none", "formation_energy_with_spin_orbit_eV_per_atom": -1.724, "band_gap_with_spin_orbit_eV": 4.15, "least_direct_gap_with_spin_orbit_eV": 4.15, "dimensions_of_bonding": 3, "is_polar": false, "nearest_neighbours_Å": {"Ca–I": 3.17, "K–I": 3.49, "Cs–I": 3.78}, "neighbours": {"Cs": "6 I (2 at 3.78 and 4 at 3.80 Å) [CsI₆ octahedron, angles 73 to 107°]", "K": "6 I (2 at 3.49 and 4 at 3.52 Å) [KI₆ octahedron, angles 78 to 102°]", "Ca": "6 I at 3.17 Å [CaI₆ octahedron]", "I1": "3 K at 3.49 Å and 3 Cs at 3.78 Å", "I2": "1 Ca at 3.17 Å, 2 K at 3.52 Å and 2 Cs at 3.80 Å"}, "lowest_mixture_of_other_formulas": [{"formula": "KI", "space_group": "Fm-3m", "share_of_atoms": 0.4, "formation_energy_eV_per_atom": -1.693, "structure_is_from": "the Materials Project"}, {"formula": "CsCaI3", "space_group": "Pnma", "share_of_atoms": 0.333, "formation_energy_eV_per_atom": -1.859, "structure_is_from": "the Materials Project"}, {"formula": "CsI", "space_group": "Pm-3m", "share_of_atoms": 0.267, "formation_energy_eV_per_atom": -1.802, "structure_is_from": "the Materials Project"}], "energy_above_that_mixture_meV_per_atom": 38}, "notes_on_the_results": {"notes": ["No moments survive from a start with parallel spins.", "The band gap is direct, at Γ."], "on_the_method": {"known_error": "On compounds with a large volume per atom in our tests, it missed measured formation enthalpies by 0.06 eV per atom and volumes by 1.7% on average. Its competing phases and elements may have used any of our builds. Put on one zero, their energies agreed within 0.13 meV per atom in nine of ten, but about one magnetic run in fifty ended in another state."}}, "run_times": {"relaxation_and_ground_state": ["The learned potential PET-MAD, first guess at the structure, which DFT may not use (15 atoms): 11 s on 4 vCPUs (Intel Xeon).", "Our DFT code, r²SCAN+rVV10 single point, 2 runs (15 atoms): 18 s (2×2×2 k-mesh) and 28 s (16 k-points, spin-polarised) on 4 vCPUs (Intel Xeon).", "Our DFT code, r²SCAN+rVV10 relaxation, 2 runs (15 atoms): 14 s (4×4×4 k-mesh, 2 steps) and 20 s (16 k-points, 5 steps) on 16 vCPUs (Intel Xeon).", "Our DFT code, r²SCAN+rVV10 single point with band energies (15 atoms, 16 k-points, bands at 13 k-points): 15 s on 16 vCPUs (Intel Xeon).", "Our DFT code, r²SCAN+rVV10 single point with band energies (15 atoms, 16 k-points, bands at 3 k-points): 19 s on 4 vCPUs (Intel Xeon).", "Our DFT code, r²SCAN+rVV10+SOC single point with band energies, 2 runs (15 atoms, 2×2×2 k-mesh): 15 s (bands at 6 k-points) and 25 s (with a search for the band edges over many further k-points) on 16 vCPUs (Intel Xeon).", "Together these used 29 vCPU-minutes."]}}